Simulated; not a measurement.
{"formula": "TlSr2MnO5", "space_group": "P4/mmm", "property": "magnetic ground state among collinear orders", "method": {"name": "r²SCAN+U (U = 1.7 eV on Mn)", "program": "dft", "known_error": "On oxides and halides with a U in our tests, it told rightly whether a magnet has a net moment or is an antiferromagnet in 158 of 184, missed measured ordered moments by 0.3 μB on average, and gave an order to 10 of 11 that really have none. Its competing phases and elements may have used any of our builds. Put on one zero, their energies agreed within 0.13 meV per atom in nine of ten, but about one magnetic run in fifty ended in another state."}, "notes": ["The moments are spins alone, and a site's is that within a sphere whose radius is about 0.4 of its atom's shortest bond.", "The values with spin–orbit coupling rest on a further run, with no atom moved and the spins started along c. All the others leave it out.", "In our tests on oxides, the gap in r²SCAN with a U missed measured ones by 0.5 eV on average, and was about as often too wide as too narrow."], "caution": "Some of these results are doubtful; see the notes after them.", "structure": {"cell": {"a": 3.745, "c": 8.821}, "sites": [["Tl", "1a", 0, 0, 0], ["Sr", "2h", 0.5, 0.5, 0.2844], ["Mn", "1b", 0, 0, 0.5], ["O", "1c", 0.5, 0.5, 0], ["O", "2e", 0, 0.5, 0.5], ["O", "2g", 0, 0, 0.2378]], "relaxed_in": "r²SCAN+U (U = 1.7 eV on Mn)", "starting_structure": "a calculated one, made by putting other elements into a structure from the Materials Project or the Crystallography Open Database and relaxing it with the learned potential PET-OMat"}, "values": {"magnetic_order": "antiferromagnetic", "kind_of_order_is_decided_in_this_method": true, "net_moment_μB_per_formula_unit": 0.0, "site_moments_μB": {"Mn": [3.13, -3.13]}, "with_spin_orbit": {"sizes_of_spin_moments_μB": {"Mn": 3.13}}, "without_it_on_the_same_k_points": {"sizes_of_spin_moments_μB": {"Mn": 3.13}}, "list_of_orders": [{"order": "the ground state's order (spins opposed in all of the Mn–Mn pairs at 3.76 Å and all at 8.78 Å)", "energy_meV_per_magnetic_atom": -90}, {"order": "spins opposed in all of the Mn–Mn pairs at 3.76 Å and none at 8.78 Å", "energy_meV_per_magnetic_atom": -74}, {"order": "spins opposed in half of the Mn–Mn pairs at 3.76 Å and all at 8.78 Å", "energy_meV_per_magnetic_atom": -58}, {"order": "spins opposed in half of the Mn–Mn pairs at 3.76 Å and none at 8.78 Å", "energy_meV_per_magnetic_atom": -47}, {"order": "parallel spins", "energy_meV_per_magnetic_atom": 0}]}, "ground_state": {"method": "r²SCAN+U", "program": "dft", "energy_above_hull_meV_per_atom": 41}, "notes_on_the_results": {"notes": ["By their coarse meshes of k-points, the list's energies can be several meV off.", "Spins are opposed in all of the Mn–Mn pairs at 3.75 Å and in none at 5.30 Å. The spins form alternating (111) layers, 2.5 Å apart. The pairs that O bridges at over 140° are Mn–O–Mn at 3.75 Å (180°), all opposed.", "This is the lowest state found from six collinear starts. The list's distances and energies, per Mn, are from rougher runs with fewer k-points, on the structure relaxed from parallel spins. With the two compared states relaxed and with the full k-points, this state lies 95 meV per Mn below parallel spins. The list leaves out further states, from −15.6 up. In the list, the state at 0 is a metal.", "The electrons with a U may settle in several states, and this is the lowest that a search found in this cell."]}}